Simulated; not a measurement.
{"formula": "CaY2Te4", "space_group": "Imma", "property": "refractive index and optical absorption", "method": {"name": "r²SCAN+rVV10 by independent particles, moved to HSE06's gap, without excitons, local fields, phonons or spin–orbit coupling", "program": "dft", "known_error": "In our tests on 54 crystals with direct gaps over 1.2 eV, it missed the refractive index measured below the gap by 3% on average, while Abbe numbers were about a quarter too high, and absorption near the edge was often only half the measured."}, "notes": ["If p, d or f levels of Te form a band edge, spin–orbit coupling mixes them, which can brighten a weak or forbidden transition, though not one that parity forbids.", "The onsets share the error of HSE06's gap. In our tests on 150 semiconductors to which it gave 1 to 4 eV, HSE06 missed the measured gap by 0.3 eV on average, and was up to about 1 eV too narrow in ionic ones.", "The remaining notes are on the crystal's structure and ground state.", "Without spin–orbit coupling, a narrow gap in r²SCAN+rVV10 of a compound of Sb, Te, Hg or Tl can be too wide as well as too narrow.", "With spin–orbit coupling a gap in r²SCAN+rVV10 is usually too narrow, so it needn't be nearer the real one than the gap without."], "caution": "Some of these results are doubtful; see the notes after them.", "structure": {"cell": {"a": 8.799, "b": 8.852, "c": 12.258}, "sites": [["Ca", "4a", 0, 0, 0], ["Y", "4b", 0, 0, 0.5], ["Y", "4c", 0.25, 0.25, 0.25], ["Te", "8h", 0, 0.0053, 0.2528], ["Te", "8i", 0.2445, 0.25, 0.5039]], "relaxed_in": "r²SCAN+rVV10", "starting_structure": "a calculated one from the Alexandria database"}, "values": {"refractive_index_at_long_wavelengths": 2.72, "electronic_permittivity": 7.4, "refractive_index_at_589_nm": 3.16, "refractive_index_at_589_nm_by_polarisation": {"along a": 3.14, "along b": 3.08, "along c": 3.27}, "birefringence_at_long_wavelengths": 0.072, "birefringence_at_589_nm": 0.192, "abbe_number": null, "onset_of_direct_absorption_at_1_per_μm_eV": 2.4, "onset_above_band_gap_eV": 1.2, "onset_of_direct_absorption_at_10_per_μm_eV": 2.61, "direct_absorption_at_589_nm_per_μm": 0.41, "efficiency_of_an_ideal_solar_cell_0.5_μm_thick_by_direct_absorption_percent": 11.3}, "ground_state": {"method": "r²SCAN+rVV10", "program": "dft", "energy_above_hull_meV_per_atom": 14, "magnetic_order": "none"}, "notes_on_the_results": {"notes": ["Every transition is moved up by 0.34 eV, which makes the least direct gap 1.19 eV, as in HSE06. That is also its band gap.", "The transition across r²SCAN+rVV10's least direct gap, at Γ, is weak: its Kane energy 2|p|²/m is 0.03 eV, as a mean over polarisations (0.00 along a, 0.08 along b and 0.00 along c). The first transition at that point whose mean Kane energy is 1 eV or more lies 1.28 eV higher.", "Direct absorption that is under 1 per μm, but can still matter in a thick piece, begins at the least direct gap of 1.19 eV.", "The polarisations' onsets lie close together: their spread, from where one reaches 1 per μm to where all do, is 0.05 eV.", "Up to 8 eV, the mean ε₂, smoothed by 0.1 eV, has peaks of 10 at 3.1 eV and 9.9 at 5.8 eV.", "Light of 589 nm lies above the direct gap, so the index there is the real part of a complex one, which we haven't tested and which can change fast with the wavelength. The mean index rises by 0.7771 from 656 to 486 nm, for an Abbe number of 2.8, which doesn't count, since the crystal absorbs at or near those wavelengths.", "Sunlight (AM1.5G) offers 40.3 mA/cm² above the band gap of 1.19 eV, of which a film 500 nm thick on a mirror, with no reflection at its front, absorbs 14.1. With only the radiative loss of a perfect absorber with that gap, a film's efficiency would be 11.3%.", "Spin–orbit coupling, which is left out, narrows the least direct gap by 0.30 eV, and may move the onsets by as much. The absorption at 589 nm could then be much stronger."]}, "run_times": {"this_property": ["HSE06 single point with band energies (14 atoms, 3×3×3 k-mesh, bands at 3 k-points): 26 s on 16 vCPUs (AMD EPYC).", "r²SCAN+rVV10 single point with independent-particle optics (14 atoms, 72 k-points, 36-point k-mesh for the optics, 208 bands, k·p interpolation between the k-points): 2.5 min on 4 vCPUs (AMD EPYC).", "r²SCAN+rVV10 single point with independent-particle optics (14 atoms, 72 k-points, 1 k-point for the optics, 54 empty bands): 54 s on 4 vCPUs (AMD EPYC).", "Together these used 21 vCPU-minutes."]}}